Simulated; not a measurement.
{"formula": "Li4Mn3Fe3Sb2O16", "space_group": "P1", "property": "magnetic ground state among collinear orders", "method": {"name": "r²SCAN+U (U = 1.7 eV on Mn and 2.5 eV on Fe)", "program": "dft", "known_error": "On oxides and halides with a U in our tests, it told rightly whether a magnet has a net moment or is an antiferromagnet in 158 of 184, missed measured ordered moments by 0.3 μB on average, and gave an order to 10 of 11 that really have none. Its competing phases and elements may have used any of our builds. Put on one zero, their energies agreed within 0.13 meV per atom in nine of ten, but about one magnetic run in fifty ended in another state."}, "notes": ["The moments are spins alone, and a site's is that within a sphere whose radius is about 0.4 of its atom's shortest bond.", "A label such as Mn3 counts that element's sites, in the structure's order.", "The values with spin–orbit coupling rest on a further run, with no atom moved and the spins started along c. All the others leave it out.", "In our tests on oxides, the gap in r²SCAN with a U missed measured ones by 0.5 eV on average, and was about as often too wide as too narrow."], "caution": "Some of these results are doubtful; see the notes after them.", "values": {"magnetic_order": "ferrimagnetic", "kind_of_order_is_decided_in_this_method": true, "net_moment_μB_per_formula_unit": 3.0, "magnetisation_T": 0.12, "site_moments_μB": {"Mn3": -3.28, "Mn2": -3.31, "Mn1": -3.33, "Fe1": 3.97, "Fe3": 3.97, "Fe2": 3.96, "O1": 0.11, "O2": 0.2, "O7": -0.04, "O12": 0.23, "O16": 0.2, "O3": -0.04, "O6": 0.13, "O13": 0.17, "O5": 0.08, "O4": 0.05, "O10": 0.07, "O8": 0.13, "O11": 0.07, "O9": 0.12, "O15": 0.09, "O14": 0.05}, "with_spin_orbit": {"sizes_of_spin_moments_μB": {"Mn": 3.31, "Fe": 3.96, "O": {"from": 0.04, "to": 0.23}}, "net_spin_moment_μB_per_formula_unit": 3.0}, "without_it_on_the_same_k_points": {"sizes_of_spin_moments_μB": {"Mn": 3.31, "Fe": 3.96, "O": {"from": 0.04, "to": 0.23}}, "net_spin_moment_μB_per_formula_unit": 3.0}, "list_of_orders": [{"order": "spins opposed in none of the Fe–Fe pairs at 2.90 Å, all of the Mn–Mn pairs at 2.90 Å, 3/4 of the Fe–Mn pairs at 2.92 Å, all of the Fe–Fe pairs at 5.14 Å and half of the Fe–Mn pairs at 5.14 Å", "energy_meV_per_magnetic_atom": -30}, {"order": "spins opposed in none of the Fe–Fe pairs at 2.90 Å, none of the Mn–Mn pairs at 2.90 Å, all of the Fe–Mn pairs at 2.92 Å, half of the Fe–Fe pairs at 5.14 Å and all of the Fe–Mn pairs at 5.14 Å", "energy_meV_per_magnetic_atom": -28}, {"order": "spins opposed in none of the Fe–Fe pairs at 2.90 Å, none of the Mn–Mn pairs at 2.90 Å, all of the Fe–Mn pairs at 2.92 Å, all of the Fe–Fe pairs at 5.14 Å and none of the Fe–Mn pairs at 5.14 Å", "energy_meV_per_magnetic_atom": -28}, {"order": "the ground state's order (spins opposed in none of the Fe–Fe pairs at 2.90 Å, none of the Mn–Mn pairs at 2.90 Å, all of the Fe–Mn pairs at 2.92 Å, none of the Fe–Fe pairs at 5.14 Å and all of the Fe–Mn pairs at 5.14 Å)", "energy_meV_per_magnetic_atom": -27}, {"order": "spins opposed in all of the Fe–Fe pairs at 2.90 Å, all of the Mn–Mn pairs at 2.90 Å, half of the Fe–Mn pairs at 2.92 Å, half of the Fe–Fe pairs at 5.14 Å and none of the Fe–Mn pairs at 5.14 Å", "energy_meV_per_magnetic_atom": -25}, {"order": "parallel spins", "energy_meV_per_magnetic_atom": 0}]}, "structure": {"cell": {"a": 5.876, "b": 5.925, "c": 9.668, "alpha": 89.94, "beta": 89.5, "gamma": 60.77}, "sites": [["Li", "1a", 0, 0, 0], ["Li", "1a", 0.0001, 0.9845, 0.5003], ["Li", "1a", 0.3331, 0.318, 0.4176], ["Li", "1a", 0.6681, 0.6652, 0.918], ["Mn", "1a", 0.164, 0.168, 0.7251], ["Mn", "1a", 0.1767, 0.6539, 0.7252], ["Mn", "1a", 0.341, 0.8183, 0.224], ["Fe", "1a", 0.6606, 0.1569, 0.7275], ["Fe", "1a", 0.8275, 0.8253, 0.2266], ["Fe", "1a", 0.8318, 0.3309, 0.2266], ["Sb", "1a", 0.3336, 0.3353, 0.9989], ["Sb", "1a", 0.6678, 0.6497, 0.4986], ["O", "1a", 0.0128, 0.9844, 0.8119], ["O", "1a", 0.0146, 0.9861, 0.3137], ["O", "1a", 0.0381, 0.5051, 0.8629], ["O", "1a", 0.1549, 0.1803, 0.102], ["O", "1a", 0.1703, 0.6668, 0.1073], ["O", "1a", 0.3216, 0.3339, 0.6267], ["O", "1a", 0.3334, 0.8071, 0.6023], ["O", "1a", 0.4647, 0.0367, 0.8564], ["O", "1a", 0.5133, 0.9461, 0.3575], ["O", "1a", 0.5151, 0.4527, 0.8653], ["O", "1a", 0.537, 0.482, 0.3658], ["O", "1a", 0.6567, 0.6633, 0.1226], ["O", "1a", 0.6629, 0.1575, 0.1092], ["O", "1a", 0.8117, 0.8359, 0.6034], ["O", "1a", 0.8427, 0.3192, 0.6094], ["O", "1a", 0.9661, 0.514, 0.3591]], "relaxed_in": "r²SCAN+U (U = 1.7 eV on Mn and 2.5 eV on Fe)", "starting_structure": "a calculated one from the Materials Project"}, "ground_state": {"method": "r²SCAN+U", "program": "dft", "energy_above_hull_meV_per_atom": 7}, "notes_on_the_results": {"notes": ["By their coarse meshes of k-points, the list's energies can be several meV off.", "The crystal's relaxation began in space group Cm with 28 atoms in the primitive cell, and didn't keep that symmetry.", "Spins are opposed in all of the Fe2–Mn3 pairs at 2.88 Å and in all of the Fe1–Mn1 pairs at 2.89 Å.", "This is the lowest state found from 46 collinear starts. The list's distances and energies, per Mn or Fe atom, are from rougher runs with fewer k-points, on the structure to which parallel spins first relaxed. With the two compared states relaxed and with the full k-points, this state lies 30 meV per Mn or Fe atom below parallel spins. The order that is lowest in the list ends 1.3 meV per Mn or Fe atom above this one. The list leaves out further states, from −27 up.", "Parallel spins gain 11.9 meV per Mn or Fe atom by a distortion that changes the crystal's symmetry, to which an opposed order led, and the comparison allows for that.", "The electrons with a U may settle in several states, and this is the lowest that a search found in this cell."]}}